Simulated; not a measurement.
{"formula": "La4Ti3O12", "space_group": "R-3", "property": "elastic stiffness", "method": {"name": "r²SCAN, from the stresses under strains of about 1% with the atoms relaxed, at 0 K", "program": "dft", "known_error": "In our tests of r²SCAN on semiconductors and insulators without moments, the bulk modulus was typically 6% from the measured one (167 crystals), and the shear modulus 4%, mostly too high (57)."}, "notes": ["The constants are the independent ones, in Voigt's notation, with x along a and y in the plane of a and b.", "The first three moduli are a polycrystal's, as Hill's means of Reuss's and Voigt's bounds, and they give the sound speeds and the Debye temperature. The hydrostatic bulk modulus is a single crystal's, in the limit of zero pressure. The minimum conductivity is Cahill's estimate of what vibrations alone would carry in the same solid fully disordered, at high temperature, and isn't the crystal's.", "An elastically stable crystal can still have unstable vibrations.", "The remaining notes are on the crystal's structure and ground state.", "In a wide-gap oxide of Ti, V, Nb, Ta, Mo or W, the gap in r²SCAN is typically 0 to 15% below the measured edge of absorption, by our tests."], "values": {"bulk_modulus_GPa": 165, "shear_modulus_GPa": 78.0, "young_modulus_GPa": 202, "poisson_ratio": 0.3, "elastically_stable": true, "elastic_constants_GPa": {"C11": 306, "C12": 119, "C13": 98.2, "C33": 249, "C44": 65.3, "C14": 19.0, "C15": -3.1}, "density_g_per_cm3": 6.32, "hydrostatic_bulk_modulus_GPa": 163, "bulk_modulus_bounds_GPa": [163, 166], "shear_modulus_bounds_GPa": [74.8, 81.2], "universal_anisotropy_index": 0.45, "bulk_over_shear_modulus": 2.11, "young_moduli_along_x_y_z_GPa": [234, 234, 203], "linear_compressibilities_along_x_y_z_per_TPa": [1.74, 1.74, 2.65], "longitudinal_sound_speed_km_per_s": 6.52, "transverse_sound_speed_km_per_s": 3.51, "mean_sound_speed_km_per_s": 3.92, "debye_temperature_K": 505, "minimum_lattice_thermal_conductivity_W_per_m_K": 1.4}, "structure": {"cell": {"a": 5.562, "c": 26.213}, "sites": [["La", "6c", 0, 0, 0.134], ["La", "6c", 0, 0, 0.2877], ["Ti", "3a", 0, 0, 0], ["Ti", "6c", 0, 0, 0.4245], ["O", "18f", -0.0011, 0.4408, 0.2921], ["O", "18f", 0.0056, 0.5697, 0.8778]], "relaxed_in": "r²SCAN", "starting_structure": "a measured one from the Crystallography Open Database"}, "ground_state": {"method": "r²SCAN", "program": "dft", "energy_above_hull_meV_per_atom": 9, "magnetic_order": "none"}, "run_times": {"this_property": ["r²SCAN relaxation in a fixed cell for the elastic constants, 5 runs (19 atoms, 81 k-points): from 8 s (3 steps) to 90 s (7 steps) on 16 vCPUs (AMD EPYC), summing to 4.2 min."]}}